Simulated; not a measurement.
{"formula": "Mg2InTaN4", "space_group": "I-42m", "property": "dielectric response", "method": {"name": "r²SCAN perturbation theory, at 0 K", "program": "dft", "known_error": "In our tests against measurements, in r²SCAN, electronic permittivities over 5, in transition metals' compounds, were typically 16% too high (12 crystals), and static ones under 20 in those compounds were 13% off (10, mostly measured at room temperature)."}, "notes": ["The indices and the reflectance, at normal incidence, hold well below the gap and above the vibrations, and the polarisability is by Clausius and Mossotti's relation. A single permittivity is a mean over directions, and the single index and the reflectance follow from the mean electronic permittivity. The principal indices are listed lowest first, and the birefringence is their spread.", "Tensors have x along a and y in the plane of a and b, and a Born tensor is that of the atom at its site's listed position, with a row for each direction of the field.", "The listed frequencies are harmonic, at Γ and transverse, with each degenerate set given once. Stability away from Γ wasn't calculated.", "The static permittivity is for a cell that keeps its shape, so it leaves out any part from a piezoelectric strain.", "The values leave out spin–orbit coupling.", "The remaining notes are on the crystal's structure and ground state.", "The gap in r²SCAN is typically 20 to 30% too narrow, by our tests."], "caution": "Some of these results are doubtful; see the notes after them.", "values": {"static_permittivity": 9.85, "electronic_permittivity": 5.28, "ionic_permittivity": 4.57, "refractive_index": 2.3, "principal_refractive_indices": [2.175, 2.358, 2.358], "birefringence": 0.184, "reflectance_below_the_gap": 0.155, "electronic_polarisability_Å3_per_formula_unit": 15.4, "static_permittivity_tensor": [[10.5, 0, 0], [0, 10.5, 0], [0, 0, 8.6]], "electronic_permittivity_tensor": [[5.56, 0, 0], [0, 5.56, 0], [0, 0, 4.73]], "born_charges_e": [{"site": "Mg", "mean": 2.03, "tensor": [[1.78, 0.11, 0], [-0.11, 1.78, 0], [0, 0, 2.51]]}, {"site": "In", "mean": 2.98, "tensor": [[3.57, 0, 0], [0, 3.57, 0], [0, 0, 1.82]]}, {"site": "Ta", "mean": 3.27, "tensor": [[3.7, 0, 0], [0, 3.7, 0], [0, 0, 2.43]]}, {"site": "N", "mean": -2.58, "tensor": [[-2.71, -0.93, 0.79], [-0.93, -2.71, 0.79], [0.42, 0.42, -2.32]]}], "infrared_active_frequencies_cm-1": [145, 174, 235, 344, 355, 477, 479, 489, 644, 667], "permittivity_that_each_adds": [0.11, 0.57, 0.1, 0.08, 0.16, 0.22, 0.83, 0.7, 1.48, 0.32], "other_optical_frequencies_cm-1": [297, 470, 542, 563, 817], "highest_polar_longitudinal_frequency_cm-1": 786}, "structure": {"cell": {"a": 4.803, "c": 9.515}, "sites": [["Mg", "4d", 0, 0.5, 0.25], ["In", "2a", 0, 0, 0], ["Ta", "2b", 0, 0, 0.5], ["N", "8i", 0.2306, 0.2306, 0.3781]], "relaxed_in": "r²SCAN", "starting_structure": "a calculated one from the Alexandria database"}, "ground_state": {"method": "r²SCAN", "program": "dft", "energy_above_hull_meV_per_atom": 66, "magnetic_order": "none"}, "notes_on_the_results": {"notes": ["The k-mesh may be coarse for the vibrations. It wasn't refined further, since a small error in their forces would change the static permittivity by under 4%.", "Of the 4.57 that the ions add to the mean permittivity, 1.48 comes from the vibration at 644 cm⁻¹ (kinetic energy 92% N), 0.83 from that at 479 cm⁻¹ (73% N and 27% Mg) and 0.70 from that at 489 cm⁻¹ (84% N and 12% Mg). The lowest vibration that adds 0.1 or more is at 145 cm⁻¹ (63% In and 35% Ta), and adds 0.11. The polar vibrations' mean frequency, weighted by what each adds and taken over inverse squares, is 339 cm⁻¹.", "The lowest optical vibration's kinetic energy is 63% In and 35% Ta, and the highest one's 100% N."]}, "run_times": {"this_property": ["r²SCAN DFPT Γ-point phonons, permittivity and Born charges with their ground state (8 atoms, 128 k-points, further k-points of its own for the field's response): 28 s on 16 vCPUs (Intel Xeon)."]}}